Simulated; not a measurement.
{"formula": "Sb2S3", "space_group": "Pnma", "property": "vacancy", "of": {"defect": "Sb vacancy", "site": ["Sb", "4c", 0.029, 0.25, 0.1734], "charge": 0}, "method": {"name": "r²SCAN+rVV10 supercell, relaxed in a fixed cell", "program": "our DFT code", "known_error": "In 25 pure metals the vacancy's energy was 0.3 eV from the measured one on average and up to 1.1 eV off, and five vacancies other than O's in compounds with a gap were 0.2 to 1.1 eV too low; no alloy or metallic compound was checked, and of magnetic compounds only two oxides, whose O vacancies were 0.3 and 0.9 eV too high."}, "notes": ["It is in a supercell of 60 atoms that repeats every 11.2 Å.", "In the compound the chemical potential of Sb is at most its element's, and wherever it is lower, the vacancy costs less by as much.", "Only the neutral defect was calculated, though in a crystal with a gap a charged one may cost less.", "An element's sites are numbered in the order in which the structure lists them.", "The values leave out spin–orbit coupling.", "The remaining notes are on the crystal's structure and ground state.", "The gap in r²SCAN+rVV10 is typically 20 to 30% too narrow, by our tests."], "caution": "The crystal's structure or ground state is in some doubt; see the notes after the results.", "structure": {"cell": {"a": 11.472, "b": 3.841, "c": 11.215}, "sites": [["Sb", "4c", 0.029, 0.25, 0.1734], ["Sb", "4c", 0.3525, 0.25, 0.9652], ["S", "4c", 0.0496, 0.25, 0.6224], ["S", "4c", 0.2048, 0.25, 0.3092], ["S", "4c", 0.376, 0.25, 0.5607]], "relaxed_in": "r²SCAN+rVV10", "starting_structure": "a measured one from the Crystallography Open Database"}, "values": {"formation_energy_with_its_atom_put_in_its_element_eV": 2.38, "the_same_with_no_atom_moved_eV": 4.09, "element_as": "rhombohedral Sb (space group R-3m)", "change_of_net_moment_muB": 1.0}, "ground_state": {"method": "r²SCAN+rVV10", "program": "our DFT code", "energy_above_hull_meV_per_atom": 0, "magnetic_order": "none"}, "notes_on_the_results": {"notes": ["Of the sites that DFT relaxed, the cheapest is Sb1.", "Relaxing moves the nearest atoms: 3 S by between 0.41 Å inwards and 0.22 Å outwards. That counts only the distance from the site, and the whole move is up to 1.01 Å. The distances that shorten by 0.4 Å or more, to under 3.6 Å, are 1 S–S from 3.51 to 1.98 Å, 1 S–Sb from 3.16 to 2.59 Å, 1 S–S from 3.84 to 3.38 Å and 1 S–S from 4.00 to 3.52 Å.", "The crystal's gap in r²SCAN+rVV10 is 1.47 eV, and the vacancy leaves 1.0 empty states in it, about 0.5 eV above the valence band.", "A learned potential (PET-OMat) gave DFT its first guesses. It also pushed the atoms around this vacancy to look for other minima, and found eight low ones, of which DFT took the five lowest. One of those led DFT to the form that counts. Such a search can miss a still lower one. Eight further starting structures for DFT had a new bond between two of the vacancy's anions. Those gave no clearly lower form. Also relaxed: Sb2 from a pushed guess, 0.17 eV higher (its largest move is S's 1.18 Å and its shortest new contact is S–S at 2.05 Å); Sb1 from another pushed guess, 0.30 eV higher (its largest move is S's 0.88 Å and its shortest new contact is S–S at 2.07 Å); Sb2 from another pushed guess, 0.31 eV higher (its largest move is S's 0.98 Å and its shortest new contact is S–S at 2.09 Å); Sb1 from another pushed guess, 0.39 eV higher; Sb1 from another pushed guess, 0.49 eV higher; Sb2 from another pushed guess, 0.62 eV higher; Sb1 from its first guess, 0.71 eV higher; Sb2 from another pushed guess, 0.85 eV higher; Sb2 from its first guess, 1.03 eV higher; Sb1 from a starting structure with bonded anions, 1.05 eV higher; Sb2 from a starting structure with bonded anions, 1.09 eV higher; Sb2 from another pushed guess, 1.55 eV higher.", "The remaining notes are on the crystal's structure and ground state.", "Only estimates put some other structures of this formula higher, so one may still be lower. They rest partly on a stored DFT result in ABINIT's r²SCAN, shifted by a fit to the scale of our DFT code's r²SCAN+rVV10, and partly on a structure that a learned potential relaxed, and DFT didn't."]}, "run_times": {"this_property": ["The learned potential PET-OMat, relaxations of a supercell with a vacancy (59 atoms, 2 defect positions): 42 s on 16 vCPUs (Intel Xeon).", "Our DFT code, r²SCAN+rVV10 relaxation in a fixed cell, 30 runs (4 k-points): from 29 s (60 atoms, 6 steps) to 3.7 min (59 atoms, spin-polarised, 30 steps) on 16 vCPUs (AMD EPYC), summing to 29 min.", "Our DFT code, r²SCAN+rVV10 single point, 48 runs: from 7 s (20 atoms, 81 k-points) to 2.1 min (59 atoms, 3×3×3 k-mesh, spin-polarised) on 16 vCPUs (AMD EPYC), summing to 28 min.", "Together these used 15 vCPU-hours.", "Its runs, timed or not, include those on the perfect crystal, but not any shared ones behind its element's energy."]}}